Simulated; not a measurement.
{"formula": "Cs2Al2O(PO4)2", "space_group": "P-1", "property": "Seebeck coefficient against doping and temperature", "of": {"carriers": "holes"}, "method": {"name": "Boltzmann equation at a constant relaxation time, on r²SCAN's bands with spin–orbit coupling", "program": "The DFT code and BoltzTraP2 26.3.1", "known_error": "In our only tests with gaps over 1 eV in r²SCAN, on three oxides and TiCoSb, whose gaps reach 2.2 eV, it fell short of all 14 measured coefficients, typically by a third."}, "notes": ["BoltzTraP2 interpolated the bands from 228 k-points that symmetry leaves distinct, and misses further points near the edges by about 1 meV.", "Each mass is that of one parabolic band with as many holes and the same conductivity or Seebeck coefficient.", "The values without an axis are for grains of all orientations side by side. In so low a symmetry the axes are the conductivity's principal ones, which are found anew at each doping and temperature.", "While one sign of carrier conducts, the coefficient depends on how the relaxation time changes with energy, and not on its length. The second set of values has scattering in proportion to the density of states, which in doped crystals missed measurements by more, nearly always falling short, and sometimes had the wrong sign.", "Doping only moves the Fermi level in the static crystal's bands, which is crude at 10²¹ per cm³. Phonon drag and polarons are left out, and whether the crystal can be so doped or so heated isn't calculated.", "The remaining notes are on the crystal's structure and ground state.", "The gap in r²SCAN is typically 20 to 30% too narrow, by our tests."], "caution": "Some of these results are doubtful; see the notes after them.", "values": {"net_doping_per_cm3": [1e+18, 1e+19, 1e+20, 1e+21], "seebeck_coefficient_microvolt_per_K": {"300 K": [754, 556, 358, 166], "600 K": [817, 619, 420, 223], "900 K": [848, 650, 452, 253]}, "seebeck_coefficient_with_scattering_by_density_of_states_microvolt_per_K": {"300 K": [704, 506, 308, 121], "600 K": [788, 590, 392, 198], "900 K": [834, 636, 438, 241]}, "seebeck_coefficient_by_axis_microvolt_per_K": {"best conducting": {"300 K": [742, 544, 346, 152], "600 K": [799, 601, 402, 203], "900 K": [828, 629, 431, 231]}, "second": {"300 K": [781, 582, 385, 193], "600 K": [834, 636, 437, 238], "900 K": [858, 660, 461, 262]}, "third": {"300 K": [746, 547, 350, 168], "600 K": [858, 660, 462, 271], "900 K": [904, 706, 507, 311]}}, "conductivity_over_relaxation_time_1e18_per_ohm_m_s": {"300 K": [0.0023, 0.023, 0.22, 1.9], "600 K": [0.0013, 0.013, 0.13, 1.2], "900 K": [0.00094, 0.0094, 0.094, 0.89]}, "conductivity_over_relaxation_time_by_axis_1e18_per_ohm_m_s": {"best conducting": {"300 K": [0.0042, 0.042, 0.41, 3.5], "600 K": [0.0022, 0.022, 0.22, 2.0], "900 K": [0.0014, 0.014, 0.14, 1.3]}, "second": {"300 K": [0.002, 0.02, 0.2, 1.8], "600 K": [0.0014, 0.014, 0.14, 1.3], "900 K": [0.0011, 0.011, 0.1, 1.0]}, "third": {"300 K": [0.00058, 0.0058, 0.056, 0.46], "600 K": [0.00038, 0.0038, 0.038, 0.36], "900 K": [0.00035, 0.0035, 0.035, 0.34]}}, "fermi_level_below_the_valence_band_top_eV": {"300 K": [-0.17, -0.12, -0.05, 0.01], "600 K": [-0.41, -0.29, -0.17, -0.04], "900 K": [-0.65, -0.47, -0.29, -0.11]}, "conductivity_mass_in_electron_masses": {"300 K": [12, 13, 13, 15], "600 K": [21, 21, 21, 23], "900 K": [30, 30, 30, 32]}, "seebeck_mass_in_electron_masses": {"300 K": [7.5, 7.5, 7.5, 7.1], "600 K": [6.1, 6.1, 6.1, 5.8], "900 K": [5.2, 5.2, 5.2, 5.0]}, "highest_power_factor_over_relaxation_time_1e10_W_per_m_K2_s": {"300 K": 5.4, "600 K": 6.0, "900 K": 5.7}, "doping_at_that_power_factor_per_cm3": {"300 K": 8e+20, "600 K": 1e+21, "900 K": 1e+21}, "seebeck_coefficient_at_that_power_factor_microvolt_per_K": {"300 K": 182, "600 K": 223, "900 K": 253}, "gap_of_these_bands_eV": 5.76}, "structure": {"cell": {"a": 4.928, "b": 7.148, "c": 8.073, "alpha": 96.43, "beta": 106.9, "gamma": 108.73}, "sites": [["Cs", "2i", 0.2278, 0.7983, 0.6504], ["Al", "2i", 0.1525, 0.2362, 0.969], ["P", "2i", 0.384, 0.6488, 0.2256], ["O", "1a", 0, 0, 0], ["O", "2i", 0.0893, 0.696, 0.2002], ["O", "2i", 0.2804, 0.4143, 0.1724], ["O", "2i", 0.4001, 0.2643, 0.5876], ["O", "2i", 0.4805, 0.2605, 0.9125]], "relaxed_in": "r²SCAN", "starting_structure": "a calculated one from the Materials Project"}, "ground_state": {"method": "r²SCAN", "program": "dft", "energy_above_hull_meV_per_atom": 0, "magnetic_order": "none"}, "notes_on_the_results": {"notes": ["The holes are so heavy that they may hop rather than move in bands, which the calculation assumes.", "The bands have a gap of 5.76 eV, against a gap of 5.76 eV without spin–orbit coupling.", "Within 0.3 eV of their top, the valence bands have maxima at the zone-boundary point k = (0.5, −0.5, 0) (one valley), at the zone-boundary point k = (0.5, 0, 0) (one valley, 0.08 eV lower) and at the zone-boundary point k = (0.5, −0.5, 0) (one valley, 0.22 eV lower). Here k is in the reciprocal axes of the conventional cell. Valleys with a barrier of under 15 meV between them count as one.", "The highest power factor is sought among the dopings of 10¹⁷ to 10²¹ per cm³ that give the coefficient the carriers' own sign, and leave the Fermi level within 0.5 eV of the gap. At 600 and 900 K it is still rising at one of those limits."]}, "run_times": {"this_property": ["r²SCAN+SOC single point with band energies, 3 runs (15 atoms, 48 k-points): from 27 s (bands at 71 k-points) to 41 s (bands at 86 k-points) on 16 vCPUs (AMD EPYC), summing to 1.7 min.", "BoltzTraP2, band interpolation and Boltzmann transport (15 atoms, 8 bands, 228 irreducible k-points): 6 s on 4 vCPUs (AMD EPYC).", "BoltzTraP2, band interpolation and search for valleys (15 atoms, 8 bands, 228 irreducible k-points): 4 s on 4 vCPUs (AMD EPYC).", "Together these used 28 vCPU-minutes."]}}